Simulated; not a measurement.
{"formula": "K2PdTeS", "space_group": "Imm2", "property": "band gap", "method": {"name": "HSE06, without phonons or spin–orbit coupling, but for the values that name the coupling", "program": "dft", "known_error": "In our tests on nine compounds of Pd, Pt or Ir without moments, none an oxide, fluoride or chloride, HSE06 missed the measured gap by 0.3 eV on average, either way."}, "notes": ["HSE06's band edges were sought on its k-mesh, at points where the ground state's bands lie at or near their edges, and where its own levels pointed to a narrower gap. So a place that symmetry doesn't fix is usually taken from those bands, and is only rough.", "The change that spin–orbit coupling makes to the gap is from HSE06 made self-consistent with it.", "Coordinates of k are in the reciprocal axes of the conventional cell."], "values": {"band_gap_eV": 1.54, "gap_type": "indirect", "valence_top_at": "near k = (0.11, 1, 0)", "conduction_bottom_at": "near k = (0.27, 0, 0.5)", "least_direct_gap_eV": 2.31, "least_direct_gap_at": "near k = (0.25, 0.01, 0.52)", "band_gap_with_spin_orbit_eV": 1.35, "least_direct_gap_with_spin_orbit_eV": 2.18}, "structure": {"cell": {"a": 3.777, "b": 9.834, "c": 7.502}, "sites": [["K", "4d", 0, 0.1911, 0], ["Pd", "2a", 0, 0, 0.4488], ["Te", "2b", 0, 0.5, 0.1899], ["S", "2b", 0, 0.5, 0.7464]], "relaxed_in": "r²SCAN+rVV10", "starting_structure": "a calculated one from the Open Quantum Materials Database"}, "ground_state": {"method": "r²SCAN+rVV10", "program": "dft", "energy_above_hull_meV_per_atom": 36, "band_gap_eV": 1.06, "band_gap_with_spin_orbit_eV": 0.91, "magnetic_order": "none"}, "run_times": {"this_property": ["HSE06 single point with band energies, 2 runs (5 atoms): 12 s (45 k-points, bands at 4 k-points) and 41 s (135 k-points, bands at 10 k-points) on 16 vCPUs (Intel Xeon).", "HSE06+SOC single point with band energies (5 atoms, 45 k-points, bands at 4 k-points): 1.8 min on 16 vCPUs (Intel Xeon).", "Together these used 43 vCPU-minutes."]}}